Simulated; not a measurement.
{"formula": "Ba5AuIn4", "space_group": "P4/mmm", "property": "orbital make-up of the electronic states", "method": {"name": "r²SCAN, with Löwdin's projections of the states", "program": "our DFT code", "known_error": "In our tests on 61 crystals, our DFT code and VASP agreed within 0.05 eV on a centre and 1 point on a share nine times in ten, but another choice of orbitals often changes a share by 10 to 60% of itself, and typically moves a centre by 0.1 eV, or by 0.3 for an early metal's d and 0.7 for a metal's p."}, "notes": ["Our DFT code projects the states on free atoms' orbitals, made orthogonal by Löwdin's method, and our own script averages over energy, so counts and shares are approximate.", "A shell's centre is the mean energy of the middle 80% of its filled states, over all its element's atoms, and its marks are the means around their 10% and 90% points. Its count includes its share of the bonds, so a formally empty shell has one too.", "Energies are from the Fermi level, and states are counted down to −12 eV, or −17 for Ba 5p, In 5s and In 5p. A shell may have gaps between its marks, so its centre is a mean and needn't be a level. Weight in a distant band can pull a mark far out, and the centre too.", "Densities of states are of both spins, and are converged to about 5%, except beside narrow peaks and in dips. Those at the Fermi level are averaged over about 0.1 eV, so beside a steep edge they take in its tail.", "The rest of the states lies in shells that aren't named, such as most elements' outer s, or in no orbital, as between the atoms. Most metals' empty p shells aren't projected on, so their neighbours' counts and shares take in part of that weight.", "The empty d shell of Ba is projected on for the shares, and not for the counts.", "The d shell of Ba is wide enough to take in part of the neighbours' states, so its weight at the Fermi level can be too high.", "These states are calculated without spin–orbit coupling, which would split Au 5d, Ba 5p and In 5p."], "values": {"filled_shells": {"Ba 5p": {"electrons_per_atom": 6.0, "centre_eV": -14.09, "lower_mark_eV": -14.5, "upper_mark_eV": -13.8}, "Au 5d": {"electrons_per_atom": 9.9, "centre_eV": -4.32, "lower_mark_eV": -4.6, "upper_mark_eV": -4.1}, "In 5s": {"electrons_per_atom": 1.7, "centre_eV": -5.01, "lower_mark_eV": -5.7, "upper_mark_eV": -3.6}, "In 5p": {"electrons_per_atom": 2.6, "centre_eV": -1.0, "lower_mark_eV": -4.9, "upper_mark_eV": -0.2}}, "states_at_the_fermi_level_per_eV_per_atom": 0.68, "mean_states_per_eV_per_atom_in_ranges_from_the_fermi_level": {"−1.5 to 0 eV": 0.78, "−0.3 to 0 eV": 0.73, "0 to 0.3 eV": 0.73, "0 to 1.5 eV": 0.71}, "shares_at_the_fermi_level_percent": {"In 5p": 43, "Ba 5d": 42, "In 5s": 2, "Au 5d": 1, "the rest": 12}, "states_at_the_fermi_level_per_eV_per_atom_of_its_element": {"Ba 5d": 0.57, "Au 5d": 0.034, "In 5s": 0.041, "In 5p": 0.73}}, "structure": {"cell": {"a": 4.194, "c": 21.146}, "sites": [["Ba", "1a", 0, 0, 0], ["Ba", "2g", 0, 0, 0.2047], ["Ba", "2g", 0, 0, 0.4085], ["Au", "1d", 0.5, 0.5, 0.5], ["In", "2h", 0.5, 0.5, 0.1051], ["In", "2h", 0.5, 0.5, 0.3046]], "relaxed_in": "r²SCAN", "starting_structure": "a calculated one from the Alexandria database"}, "ground_state": {"method": "r²SCAN", "program": "our DFT code", "energy_above_hull_meV_per_atom": 63, "magnetic_order": "none"}, "notes_on_the_results": {"notes": ["Within 1.5 eV of the Fermi level the density of states, per eV and atom and averaged over about 0.1 eV, is highest (1.19) at the upper end of that range. Within 1.5 eV of the Fermi level it is lowest (0.45) at the lower end of that range."]}, "run_times": {"this_property": ["Our DFT code, r²SCAN single point with density of states, 2 runs (10 atoms, 243 k-points, 1,024-point k-mesh for the density of states): 26 to 28 s each on 16 vCPUs (AMD EPYC).", "Of these, the runs added for the analysis of the shells (methods run: r²SCAN) used 6.9 vCPU-minutes.", "Of these, the runs added for the analysis of the Fermi level (methods run: r²SCAN) used 7.5 vCPU-minutes.", "A calculation may also rest on runs that weren't added for it."]}}